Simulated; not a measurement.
{"material": "amorphous Ga₁O₁.₂₉N₀.₁₄ on GaAs", "family": "amorphous insulators on silicon, germanium and other cubic channels", "design": {"channel": "GaAs", "host": "Ga", "guest": null, "share": 0.2, "nitrogen": 0.1}, "what": "one periodic stack of amorphous Ga₁O₁.₂₉N₀.₁₄ and GaAs(001), with two interfaces", "formula": "Ga113As40N11O93", "method": "A stack is periodic, with two abrupt interfaces on GaAs(001), and has no native oxide, interlayer, hydrogen or fixed charge. Both of the channel's faces end in Ga. The insulator has just enough extra anions to take the electrons of the faces' cut bonds. The insulator was melted and quenched between the faces by the learned potential PET-MAD, with every mass set to 25 u, under restraints that keep the channel whole, its back bonds free of anions, the anions apart and the film unpolarised. Then r²SCAN relaxed it for up to about eight steps at one k-point, with the channel's inner planes held, and lined up the two sides by the potentials at their atoms. The insulator's edges are medians over 6 cells of the glass alone, which PET-MAD quenched and r²SCAN relaxed. They are from PBE0 with 1/ε∞ of exact exchange, in one snapshot of PET-MAD's zero-point and 300 K vibrations. The channel's edges are HSE06's at r²SCAN's lattice, with the valence edge raised as spin–orbit coupling raises r²SCAN's. The code is our DFT code, but for the channel's lattice and spin–orbit shift and the glass's ε∞, which are VASP's.", "check_against_measurements": {"summary": "This method failed its check, against internal photoemission from one group on 12 channels and photoemission from seven groups on silicon. Between channels, a change in the insulator's conduction edge over the channel's valence edge was 0.68 eV off (root mean square), where 0.5 was allowed and predicting no change gives 0.70. A change of insulator was 0.69 eV off for electrons, against 0.64, and 0.87 for holes, against 0.92. Without silica, both were about twice as far off as predicting no change. Against internal photoemission, the conduction edges of insulators other than silica lay 0.5 eV too low on silicon, on average, and 0.5 eV too high on germanium. Barriers for holes were 0.7 eV too high on average, and Al₂O₃'s and HfO₂'s on silicon 0.9 to 2.3 eV too high. Nine of the alloy channels weren't compared, SiGe among them. The channel's gap, which the barrier for electrons subtracts, is unchecked, as are the density, the permittivity and the bonds.", "properties": {}}, "caveats": ["The potential feels no long-range field, and it sets where the ions near the interface end up, and so the interface's dipole. Melting eight pairs again in r²SCAN moved their mean barriers by up to 0.7 eV, and the standard errors leave that out.", "A stack has a gap if r²SCAN gives it over 0.3 eV at its one k-point. The others are averaged in, and the mean is unsound if they are the majority.", "By our own rule, a cell is partly crystallised if its cations' strongest Bragg peak is over half a perfect crystal's. Glassy ones have 0.15 to 0.4 of it, and some lie between.", "The hybrid's gaps of these glasses can miss those of real films by about 2 eV either way. Silica's is 9.9 eV against a measured 8.9 (Afanas'ev and Stesmans, 2000)."], "this_stack": {"electron_barrier_ev": -0.366, "hole_barrier_ev": 3.42, "r2scan_gap_at_one_k_point_ev": 1.032}, "mean_of_all_stacks": {"electron_barrier_ev": -0.287, "hole_barrier_ev": 3.343, "percent_with_a_gap": 100.0}, "partly_crystallised": false, "strongest_bragg_peak_of_the_cations": 0.169, "mean_atom_of_the_channel_faces": {"bonds_to_insulator_anions": 2.188, "bonds_to_insulator_cations": 0.062, "bonds_along_the_face": 0.0, "share_with_under_four_bonds": 0.0}, "largest_force_left_ev_angstrom": 0.051, "quench_ps": 15.3, "structure_from_learned_potential": {"lattice_angstrom": [[11.336, 0.0, 0.0], [0.0, 11.336, 0.0], [0.0, 0.0, 32.507]], "sites_fractional": [["Ga", 0.9853, 0.9597, 0.4435], ["Ga", 0.2672, 0.29, 0.4313], ["Ga", 0.9721, 0.495, 0.4315], ["Ga", 0.202, 0.7074, 0.437], ["Ga", 0.4913, 0.9867, 0.4354], ["Ga", 0.7672, 0.2762, 0.4389], ["Ga", 0.4898, 0.4885, 0.43], ["Ga", 0.7595, 0.7556, 0.4423], ["As", 0.1148, 0.378, 0.3895], ["As", 0.3711, 0.1266, 0.3954], ["As", 0.1163, 0.8638, 0.394], ["As", 0.3646, 0.6258, 0.3934], ["As", 0.6266, 0.371, 0.3888], ["As", 0.8776, 0.1191, 0.4002], ["As", 0.6336, 0.8765, 0.3939], ["As", 0.8611, 0.6278, 0.389], ["Ga", 0.9958, 0.241, 0.35], ["Ga", 0.2466, 0.9973, 0.3506], ["Ga", 0.9944, 0.7458, 0.3477], ["Ga", 0.2478, 0.5001, 0.3479], ["Ga", 0.4981, 0.2458, 0.3483], ["Ga", 0.7536, 0.0026, 0.3506], ["Ga", 0.5003, 0.7525, 0.3511], ["Ga", 0.7456, 0.4985, 0.3463], ["As", 0.125, 0.125, 0.3052], ["As", 0.375, 0.375, 0.3052], ["As", 0.125, 0.625, 0.3052], ["As", 0.375, 0.875, 0.3052], ["As", 0.625, 0.125, 0.3052], ["As", 0.875, 0.375, 0.3052], ["As", 0.625, 0.625, 0.3052], ["As", 0.875, 0.875, 0.3052], ["Ga", 0.0, 0.0, 0.2616], ["Ga", 0.25, 0.25, 0.2616], ["Ga", 0.0, 0.5, 0.2616], ["Ga", 0.25, 0.75, 0.2616], ["Ga", 0.5, 0.0, 0.2616], ["Ga", 0.75, 0.25, 0.2616], ["Ga", 0.5, 0.5, 0.2616], ["Ga", 0.75, 0.75, 0.2616], ["As", 0.125, 0.375, 0.218], ["As", 0.375, 0.125, 0.218], ["As", 0.125, 0.875, 0.218], ["As", 0.375, 0.625, 0.218], ["As", 0.625, 0.375, 0.218], ["As", 0.875, 0.125, 0.218], ["As", 0.625, 0.875, 0.218], ["As", 0.875, 0.625, 0.218], ["Ga", 0.0, 0.25, 0.1744], ["Ga", 0.25, 0.0, 0.1744], ["Ga", 0.0, 0.75, 0.1744], ["Ga", 0.25, 0.5, 0.1744], ["Ga", 0.5, 0.25, 0.1744], ["Ga", 0.75, 0.0, 0.1744], ["Ga", 0.5, 0.75, 0.1744], ["Ga", 0.75, 0.5, 0.1744], ["As", 0.125, 0.125, 0.1308], ["As", 0.375, 0.375, 0.1308], ["As", 0.125, 0.625, 0.1308], ["As", 0.375, 0.875, 0.1308], ["As", 0.625, 0.125, 0.1308], ["As", 0.875, 0.375, 0.1308], ["As", 0.625, 0.625, 0.1308], ["As", 0.875, 0.875, 0.1308], ["Ga", 0.9957, 0.0083, 0.0874], ["Ga", 0.2442, 0.2546, 0.0879], ["Ga", 1.0, 0.507, 0.0854], ["Ga", 0.2512, 0.7534, 0.0834], ["Ga", 0.5044, 0.9963, 0.0863], ["Ga", 0.7479, 0.2552, 0.0862], ["Ga", 0.5049, 0.4991, 0.0841], ["Ga", 0.7487, 0.7552, 0.0854], ["As", 0.1334, 0.3929, 0.0396], ["As", 0.3596, 0.1159, 0.0509], ["As", 0.1099, 0.8818, 0.043], ["As", 0.3911, 0.6381, 0.0379], ["As", 0.6169, 0.3606, 0.0412], ["As", 0.8944, 0.154, 0.0419], ["As", 0.6434, 0.8901, 0.0382], ["As", 0.8774, 0.634, 0.0386], ["Ga", 0.9868, 0.3149, 0.9908], ["Ga", 0.223, 0.0115, 0.9983], ["Ga", 0.9689, 0.7964, 0.9948], ["Ga", 0.2919, 0.4855, 0.997], ["Ga", 0.4112, 0.2298, 0.9923], ["Ga", 0.8013, 0.0254, 0.9941], ["Ga", 0.5565, 0.7301, 0.993], ["Ga", 0.7475, 0.4929, 0.0051], ["O", 0.3442, 0.9903, 0.6677], ["O", 0.2692, 0.1576, 0.9698], ["Ga", 0.5431, 0.161, 0.9093], ["Ga", 0.5549, 0.2081, 0.5068], ["O", 0.589, 0.5638, 0.4677], ["O", 0.1873, 0.1349, 0.5607], ["O", 0.81, 0.1354, 0.9477], ["O", 0.7784, 0.0676, 0.4952], ["O", 0.0527, 0.2954, 0.9372], ["O", 0.5683, 0.7085, 0.7876], ["Ga", 0.5459, 0.3859, 0.8707], ["O", 0.8793, 0.8494, 0.4677], ["Ga", 0.178, 0.6954, 0.6441], ["Ga", 0.4832, 0.9632, 0.701], ["Ga", 0.864, 0.3378, 0.7184], ["O", 0.5186, 0.1213, 0.6834], ["Ga", 0.3432, 0.0864, 0.5521], ["Ga", 0.3485, 0.5882, 0.5633], ["O", 0.1986, 0.284, 0.484], ["O", 0.5451, 0.0502, 0.4874], ["O", 0.4459, 0.0507, 0.5947], ["O", 0.749, 0.7471, 0.7242], ["Ga", 0.8473, 0.2064, 0.6021], ["Ga", 0.6556, 0.3413, 0.7753], ["O", 0.601, 0.4643, 0.7422], ["O", 0.9413, 0.3033, 0.6338], ["N", 0.7309, 0.1085, 0.6287], ["O", 0.8483, 0.2228, 0.8721], ["Ga", 0.6006, 0.7175, 0.697], ["O", 0.3261, 0.8999, 0.9801], ["Ga", 0.9154, 0.0679, 0.5224], ["Ga", 0.5942, 0.662, 0.5154], ["O", 0.3826, 0.3895, 0.4571], ["O", 0.8124, 0.8264, 0.8002], ["O", 0.1152, 0.0945, 0.6466], ["N", 0.4284, 0.9401, 0.7542], ["Ga", 0.981, 0.4704, 0.6391], ["Ga", 0.0717, 0.245, 0.6671], ["O", 0.1318, 0.6062, 0.8127], ["O", 0.7133, 0.802, 0.8707], ["O", 0.3084, 0.9492, 0.5251], ["O", 0.2498, 0.437, 0.8626], ["O", 0.8391, 0.7874, 0.5693], ["Ga", 0.1909, 0.9903, 0.6823], ["Ga", 0.4112, 0.7653, 0.7715], ["O", 0.2021, 0.6102, 0.6952], ["O", 0.5203, 0.1237, 0.9657], ["Ga", 0.7304, 0.0778, 0.7752], ["O", 0.6697, 0.9576, 0.566], ["Ga", 0.0989, 0.5831, 0.5139], ["O", 0.1008, 0.0261, 0.9471], ["O", 0.4297, 0.4429, 0.5541], ["N", 0.3605, 0.273, 0.6231], ["O", 0.245, 0.5197, 0.525], ["N", 0.4018, 0.383, 0.9722], ["O", 0.1885, 0.9009, 0.8703], ["Ga", 0.5904, 0.8884, 0.8953], ["O", 0.092, 0.588, 0.456], ["O", 0.0679, 0.199, 0.7838], ["Ga", 0.1142, 0.6391, 0.9203], ["Ga", 0.8858, 0.7032, 0.6163], ["O", 0.2691, 0.8185, 0.7983], ["Ga", 0.378, 0.8206, 0.5012], ["Ga", 0.0686, 0.9092, 0.9107], ["Ga", 0.3502, 0.5775, 0.7179], ["O", 0.8065, 0.638, 0.484], ["O", 0.6065, 0.8754, 0.6798], ["Ga", 0.4916, 0.0562, 0.7926], ["O", 0.2964, 0.3195, 0.7952], ["O", 0.6079, 0.3967, 0.6231], ["O", 0.0248, 0.5265, 0.8942], ["O", 0.2295, 0.7585, 0.4907], ["Ga", 0.5274, 0.5473, 0.7855], ["O", 0.6008, 0.187, 0.7788], ["Ga", 0.8711, 0.8247, 0.8536], ["Ga", 0.6451, 0.8209, 0.8178], ["N", 0.1397, 0.9855, 0.739], ["Ga", 0.3251, 0.3743, 0.5122], ["Ga", 0.3087, 0.2233, 0.8416], ["O", 0.0527, 0.7711, 0.9435], ["O", 0.8627, 0.5753, 0.801], ["N", 0.6284, 0.3255, 0.9174], ["Ga", 0.0519, 0.8422, 0.7216], ["Ga", 0.8848, 0.7461, 0.5164], ["Ga", 0.5405, 0.4462, 0.952], ["Ga", 0.4846, 0.3339, 0.5924], ["O", 0.4411, 0.7164, 0.7146], ["O", 0.8647, 0.8963, 0.9704], ["O", 0.8485, 0.3905, 0.9688], ["Ga", 0.6049, 0.0875, 0.5919], ["O", 0.4553, 0.2485, 0.868], ["Ga", 0.919, 0.3653, 0.5218], ["O", 0.9945, 0.4913, 0.5411], ["Ga", 0.7762, 0.8958, 0.6981], ["Ga", 0.2461, 0.4879, 0.8041], ["N", 0.3408, 0.068, 0.8194], ["O", 0.13, 0.889, 0.5821], ["Ga", 0.0975, 0.3744, 0.8843], ["Ga", 0.8491, 0.6984, 0.7665], ["O", 0.4254, 0.8481, 0.45], ["Ga", 0.0856, 0.0367, 0.5939], ["Ga", 0.7245, 0.4829, 0.4874], ["Ga", 0.2901, 0.3618, 0.6643], ["O", 0.2936, 0.65, 0.6098], ["O", 0.029, 0.635, 0.6325], ["O", 0.4266, 0.0232, 0.9045], ["O", 0.7105, 0.3151, 0.6959], ["Ga", 0.789, 0.2922, 0.9268], ["O", 0.8188, 0.3218, 0.7739], ["O", 0.654, 0.8024, 0.4941], ["O", 0.4101, 0.4528, 0.6873], ["N", 0.3671, 0.5801, 0.7771], ["O", 0.0059, 0.384, 0.8362], ["O", 0.9443, 0.4711, 0.6989], ["O", 0.4796, 0.5151, 0.899], ["O", 0.6273, 0.5795, 0.9728], ["Ga", 0.9873, 0.5586, 0.8363], ["O", 0.0003, 0.6987, 0.7395], ["O", 0.8344, 0.8427, 0.6448], ["N", 0.8612, 0.4012, 0.4656], ["O", 0.2446, 0.6795, 0.8858], ["O", 0.3928, 0.2168, 0.5196], ["O", 0.5868, 0.2272, 0.5626], ["O", 0.595, 0.4332, 0.8199], ["O", 0.6243, 0.5956, 0.6643], ["N", 0.0591, 0.003, 0.495], ["Ga", 0.0693, 0.5543, 0.7248], ["O", 0.2181, 0.2472, 0.7027], ["Ga", 0.3485, 0.9462, 0.8623], ["Ga", 0.6697, 0.9578, 0.509], ["O", 0.4461, 0.7007, 0.5343], ["Ga", 0.1411, 0.8716, 0.5259], ["O", 0.2247, 0.5418, 0.9474], ["O", 0.6335, 0.9795, 0.8046], ["Ga", 0.5894, 0.4486, 0.6815], ["O", 0.0406, 0.7311, 0.5271], ["Ga", 0.8194, 0.0731, 0.8948], ["Ga", 0.1718, 0.7494, 0.8395], ["O", 0.6517, 0.3101, 0.4806], ["O", 0.8385, 0.5432, 0.6173], ["O", 0.1784, 0.2196, 0.8768], ["O", 0.5487, 0.8416, 0.9476], ["O", 0.7265, 0.0489, 0.7195], ["O", 0.9622, 0.2073, 0.7094], ["N", 0.9221, 0.0607, 0.5805], ["Ga", 0.1792, 0.2862, 0.7567], ["Ga", 0.8089, 0.9437, 0.5998], ["O", 0.1461, 0.4461, 0.7559], ["O", 0.676, 0.5369, 0.5419], ["O", 0.9228, 0.9403, 0.7212], ["O", 0.1353, 0.8358, 0.6714], ["O", 0.6564, 0.0431, 0.8913], ["Ga", 0.3969, 0.1292, 0.6442], ["Ga", 0.927, 0.2527, 0.816], ["Ga", 0.7261, 0.4585, 0.5896], ["Ga", 0.6778, 0.159, 0.6803], ["Ga", 0.3208, 0.5388, 0.8996], ["Ga", 0.269, 0.9749, 0.7754], ["O", 0.9265, 0.9567, 0.8818], ["O", 0.1337, 0.397, 0.6498], ["O", 0.4855, 0.8516, 0.8526], ["O", 0.8081, 0.3311, 0.5646], ["Ga", 0.1576, 0.1697, 0.9302], ["O", 0.9796, 0.219, 0.5155], ["Ga", 0.4484, 0.9738, 0.9593], ["O", 0.879, 0.0969, 0.7938], ["Ga", 0.1282, 0.1567, 0.5075], ["Ga", 0.9934, 0.0818, 0.7492], ["O", 0.0053, 0.7382, 0.8569]]}, "structure_after_r2scan": {"lattice_angstrom": [[11.336, 0.0, 0.0], [0.0, 11.336, 0.0], [0.0, 0.0, 32.507]], "sites_fractional": [["Ga", 0.985, 0.9536, 0.4443], ["Ga", 0.2676, 0.2845, 0.4321], ["Ga", 0.9729, 0.4893, 0.4322], ["Ga", 0.2029, 0.7016, 0.4376], ["Ga", 0.4908, 0.9822, 0.4359], ["Ga", 0.7667, 0.2708, 0.4395], ["Ga", 0.49, 0.4825, 0.4306], ["Ga", 0.7585, 0.7497, 0.4433], ["As", 0.1161, 0.3747, 0.3904], ["As", 0.3714, 0.1237, 0.3962], ["As", 0.1171, 0.8599, 0.3949], ["As", 0.3656, 0.622, 0.3945], ["As", 0.6281, 0.3678, 0.3894], ["As", 0.8784, 0.1156, 0.4012], ["As", 0.6347, 0.8743, 0.3947], ["As", 0.8617, 0.6249, 0.3902], ["Ga", 0.995, 0.2397, 0.3502], ["Ga", 0.2456, 0.9955, 0.3509], ["Ga", 0.9939, 0.7448, 0.348], ["Ga", 0.2474, 0.4991, 0.3481], ["Ga", 0.4972, 0.2443, 0.3485], ["Ga", 0.7533, 0.0018, 0.3506], ["Ga", 0.4997, 0.7512, 0.3514], ["Ga", 0.7453, 0.4978, 0.3466], ["As", 0.125, 0.125, 0.3052], ["As", 0.375, 0.375, 0.3052], ["As", 0.125, 0.625, 0.3052], ["As", 0.375, 0.875, 0.3052], ["As", 0.625, 0.125, 0.3052], ["As", 0.875, 0.375, 0.3052], ["As", 0.625, 0.625, 0.3052], ["As", 0.875, 0.875, 0.3052], ["Ga", 0.0, 0.0, 0.2616], ["Ga", 0.25, 0.25, 0.2616], ["Ga", 0.0, 0.5, 0.2616], ["Ga", 0.25, 0.75, 0.2616], ["Ga", 0.5, 0.0, 0.2616], ["Ga", 0.75, 0.25, 0.2616], ["Ga", 0.5, 0.5, 0.2616], ["Ga", 0.75, 0.75, 0.2616], ["As", 0.125, 0.375, 0.218], ["As", 0.375, 0.125, 0.218], ["As", 0.125, 0.875, 0.218], ["As", 0.375, 0.625, 0.218], ["As", 0.625, 0.375, 0.218], ["As", 0.875, 0.125, 0.218], ["As", 0.625, 0.875, 0.218], ["As", 0.875, 0.625, 0.218], ["Ga", 0.0, 0.25, 0.1744], ["Ga", 0.25, 0.0, 0.1744], ["Ga", 0.0, 0.75, 0.1744], ["Ga", 0.25, 0.5, 0.1744], ["Ga", 0.5, 0.25, 0.1744], ["Ga", 0.75, 0.0, 0.1744], ["Ga", 0.5, 0.75, 0.1744], ["Ga", 0.75, 0.5, 0.1744], ["As", 0.125, 0.125, 0.1308], ["As", 0.375, 0.375, 0.1308], ["As", 0.125, 0.625, 0.1308], ["As", 0.375, 0.875, 0.1308], ["As", 0.625, 0.125, 0.1308], ["As", 0.875, 0.375, 0.1308], ["As", 0.625, 0.625, 0.1308], ["As", 0.875, 0.875, 0.1308], ["Ga", 0.9968, 0.0059, 0.0876], ["Ga", 0.2445, 0.2535, 0.0884], ["Ga", 0.0009, 0.5043, 0.0856], ["Ga", 0.2517, 0.7511, 0.084], ["Ga", 0.5074, 0.9928, 0.087], ["Ga", 0.7496, 0.2527, 0.0866], ["Ga", 0.5049, 0.4973, 0.0846], ["Ga", 0.7513, 0.7515, 0.0853], ["As", 0.1305, 0.3854, 0.04], ["As", 0.3601, 0.1109, 0.053], ["As", 0.1075, 0.8741, 0.044], ["As", 0.3883, 0.6318, 0.0383], ["As", 0.6131, 0.3531, 0.0425], ["As", 0.8931, 0.1478, 0.0419], ["As", 0.6411, 0.8841, 0.0383], ["As", 0.8768, 0.6267, 0.0384], ["Ga", 0.9833, 0.3034, 0.9917], ["Ga", 0.2245, 0.0048, 0.0021], ["Ga", 0.9674, 0.7876, 0.9956], ["Ga", 0.2893, 0.4761, 0.9986], ["Ga", 0.4077, 0.2198, 0.9932], ["Ga", 0.7954, 0.014, 0.9964], ["Ga", 0.5528, 0.7197, 0.9944], ["Ga", 0.7448, 0.4838, 0.0062], ["O", 0.3412, 0.9755, 0.6691], ["O", 0.2623, 0.1502, 0.9724], ["Ga", 0.5381, 0.1471, 0.9105], ["Ga", 0.5545, 0.2005, 0.5074], ["O", 0.5881, 0.5554, 0.4693], ["O", 0.1874, 0.1265, 0.562], ["O", 0.8051, 0.1224, 0.949], ["O", 0.7795, 0.0581, 0.4958], ["O", 0.0493, 0.2825, 0.9382], ["O", 0.563, 0.6905, 0.79], ["Ga", 0.542, 0.3713, 0.8721], ["O", 0.88, 0.8418, 0.4689], ["Ga", 0.1764, 0.6795, 0.6453], ["Ga", 0.4795, 0.9463, 0.7018], ["Ga", 0.8608, 0.3205, 0.7196], ["O", 0.5174, 0.1039, 0.6848], ["Ga", 0.3432, 0.0777, 0.5526], ["Ga", 0.349, 0.5796, 0.564], ["O", 0.1998, 0.2756, 0.485], ["O", 0.5444, 0.0432, 0.4887], ["O", 0.4461, 0.0381, 0.5952], ["O", 0.745, 0.7317, 0.7259], ["Ga", 0.8452, 0.194, 0.6023], ["Ga", 0.6523, 0.3229, 0.7765], ["O", 0.5958, 0.4444, 0.7433], ["O", 0.9359, 0.2886, 0.6365], ["N", 0.7298, 0.0946, 0.6292], ["O", 0.8439, 0.2073, 0.873], ["Ga", 0.5977, 0.7012, 0.6983], ["O", 0.3258, 0.8913, 0.9841], ["Ga", 0.9161, 0.059, 0.5228], ["Ga", 0.5946, 0.6538, 0.5164], ["O", 0.3836, 0.3825, 0.4582], ["O", 0.8102, 0.8092, 0.8015], ["O", 0.112, 0.08, 0.6477], ["N", 0.4254, 0.9223, 0.7553], ["Ga", 0.9769, 0.4554, 0.6406], ["Ga", 0.0677, 0.2295, 0.6684], ["O", 0.1281, 0.5897, 0.8137], ["O", 0.7099, 0.7855, 0.8719], ["O", 0.3089, 0.9402, 0.5262], ["O", 0.2456, 0.4226, 0.8638], ["O", 0.8411, 0.7761, 0.5702], ["Ga", 0.1873, 0.9748, 0.6828], ["Ga", 0.4076, 0.7477, 0.7727], ["O", 0.1992, 0.5948, 0.6969], ["O", 0.5157, 0.1122, 0.9667], ["Ga", 0.7277, 0.0587, 0.776], ["O", 0.6714, 0.9466, 0.5659], ["Ga", 0.1002, 0.5753, 0.5143], ["O", 0.0983, 0.0122, 0.9476], ["O", 0.4278, 0.4325, 0.5564], ["N", 0.3611, 0.2574, 0.6247], ["O", 0.2463, 0.5126, 0.5257], ["N", 0.3995, 0.3739, 0.974], ["O", 0.184, 0.8857, 0.8706], ["Ga", 0.5878, 0.8727, 0.8962], ["O", 0.0917, 0.5837, 0.4569], ["O", 0.0645, 0.1821, 0.7855], ["Ga", 0.1104, 0.6258, 0.9214], ["Ga", 0.8844, 0.6893, 0.6167], ["O", 0.2642, 0.8008, 0.7984], ["Ga", 0.3794, 0.8129, 0.5018], ["Ga", 0.0654, 0.8967, 0.9115], ["Ga", 0.3472, 0.56, 0.7192], ["O", 0.8051, 0.6317, 0.4854], ["O", 0.6031, 0.858, 0.6812], ["Ga", 0.4891, 0.038, 0.7939], ["O", 0.2921, 0.3028, 0.7966], ["O", 0.6065, 0.3828, 0.6243], ["O", 0.022, 0.5122, 0.8952], ["O", 0.2311, 0.7501, 0.4918], ["Ga", 0.5237, 0.5289, 0.7864], ["O", 0.599, 0.1683, 0.7803], ["Ga", 0.8677, 0.8097, 0.855], ["Ga", 0.6436, 0.8026, 0.8187], ["N", 0.1367, 0.9691, 0.7398], ["Ga", 0.3253, 0.3672, 0.5128], ["Ga", 0.3054, 0.2061, 0.8428], ["O", 0.0489, 0.7587, 0.9442], ["O", 0.8587, 0.5598, 0.8024], ["N", 0.6237, 0.3125, 0.919], ["Ga", 0.0496, 0.8254, 0.7225], ["Ga", 0.8878, 0.7381, 0.5167], ["Ga", 0.5381, 0.4357, 0.953], ["Ga", 0.4828, 0.3204, 0.5931], ["O", 0.4386, 0.6984, 0.716], ["O", 0.8617, 0.8866, 0.9724], ["O", 0.844, 0.3781, 0.9703], ["Ga", 0.6052, 0.0749, 0.5917], ["O", 0.4514, 0.2341, 0.869], ["Ga", 0.9195, 0.3565, 0.5221], ["O", 0.9985, 0.4802, 0.5416], ["Ga", 0.7741, 0.879, 0.6986], ["Ga", 0.2421, 0.4714, 0.8053], ["N", 0.3376, 0.0513, 0.8201], ["O", 0.1318, 0.8799, 0.5828], ["Ga", 0.0937, 0.3593, 0.8855], ["Ga", 0.8465, 0.682, 0.7675], ["O", 0.4237, 0.8442, 0.4507], ["Ga", 0.0852, 0.027, 0.5939], ["Ga", 0.725, 0.4766, 0.4881], ["Ga", 0.287, 0.3444, 0.6653], ["O", 0.2927, 0.635, 0.6115], ["O", 0.026, 0.6207, 0.6351], ["O", 0.417, 0.0125, 0.906], ["O", 0.7074, 0.2966, 0.6975], ["Ga", 0.7842, 0.2783, 0.9285], ["O", 0.8156, 0.3056, 0.7752], ["O", 0.6506, 0.7945, 0.4943], ["O", 0.4072, 0.4354, 0.6887], ["N", 0.3635, 0.5629, 0.7784], ["O", 0.0018, 0.3675, 0.8374], ["O", 0.9412, 0.4544, 0.7006], ["O", 0.4754, 0.5012, 0.8996], ["O", 0.6235, 0.5691, 0.9741], ["Ga", 0.9838, 0.5422, 0.8375], ["O", 0.9973, 0.6823, 0.7408], ["O", 0.8319, 0.8289, 0.6456], ["N", 0.8611, 0.3951, 0.4666], ["O", 0.241, 0.6654, 0.8865], ["O", 0.3935, 0.2102, 0.5219], ["O", 0.5871, 0.2161, 0.5636], ["O", 0.5909, 0.4152, 0.8209], ["O", 0.6252, 0.5775, 0.6672], ["N", 0.06, 0.9946, 0.4963], ["Ga", 0.0661, 0.5379, 0.726], ["O", 0.2145, 0.2314, 0.7042], ["Ga", 0.3437, 0.9322, 0.8638], ["Ga", 0.6696, 0.9493, 0.5086], ["O", 0.4463, 0.6924, 0.5357], ["Ga", 0.1425, 0.863, 0.5263], ["O", 0.2215, 0.5306, 0.9487], ["O", 0.6305, 0.9601, 0.8052], ["Ga", 0.5866, 0.4303, 0.6825], ["O", 0.0423, 0.7222, 0.5288], ["Ga", 0.8146, 0.0585, 0.8965], ["Ga", 0.1678, 0.7336, 0.8403], ["O", 0.6521, 0.3021, 0.4818], ["O", 0.8361, 0.5299, 0.6184], ["O", 0.1764, 0.2048, 0.8782], ["O", 0.5454, 0.8303, 0.9486], ["O", 0.7238, 0.0305, 0.7203], ["O", 0.9592, 0.19, 0.711], ["N", 0.9216, 0.0499, 0.5813], ["Ga", 0.1751, 0.2696, 0.7581], ["Ga", 0.8098, 0.9307, 0.5999], ["O", 0.1409, 0.4291, 0.7573], ["O", 0.6751, 0.5274, 0.5432], ["O", 0.9199, 0.9222, 0.7228], ["O", 0.1341, 0.8197, 0.6728], ["O", 0.6512, 0.0282, 0.8927], ["Ga", 0.3975, 0.1124, 0.6448], ["Ga", 0.9227, 0.2357, 0.8177], ["Ga", 0.7236, 0.446, 0.59], ["Ga", 0.6766, 0.141, 0.681], ["Ga", 0.3163, 0.5244, 0.9008], ["Ga", 0.2662, 0.9576, 0.7761], ["O", 0.9215, 0.9418, 0.8832], ["O", 0.1305, 0.3813, 0.6515], ["O", 0.4803, 0.838, 0.8542], ["O", 0.8097, 0.3209, 0.5658], ["Ga", 0.1538, 0.1558, 0.9317], ["O", 0.9807, 0.2102, 0.5171], ["Ga", 0.4448, 0.962, 0.9602], ["O", 0.8755, 0.0798, 0.7948], ["Ga", 0.129, 0.1484, 0.5082], ["Ga", 0.9909, 0.0649, 0.7506], ["O", 0.0012, 0.7225, 0.8574]]}, "definitions": "The barrier for holes is the channel's valence edge less the insulator's, and that for electrons is the insulator's conduction edge less the channel's. By our own rule, the glass's valence edge passes over one filled level for every 20 anions, which in oxides usually puts it 0.2 to 0.7 eV under the highest, and with nitrogen can put it further. Its conduction edge passes over up to as many empty levels that are spread over fewer than ten atoms.", "run_times": ["r²SCAN and HSE06 on the channel's crystal in our DFT code (8 atoms): 46 s on 16 vCPUs (Intel Xeon).", "melt, quench and vibrations of the glass with PET-MAD, 6 runs (124 atoms): 2,705 to 3,780 s each on 4 vCPUs (AMD EPYC).", "r²SCAN relaxation of the glass in our DFT code, 6 runs (124 atoms): 162 to 2,187 s each on 16 vCPUs (AMD EPYC, Intel Xeon).", "levels of the glass in our DFT code, once with HSE06 and twice with dielectric-dependent PBE0, 6 runs (124 atoms): 413 to 1,172 s each on 16 vCPUs (AMD EPYC, Intel Xeon).", "melt and quench of the insulator on the channel with PET-MAD, 10 runs (257 atoms): 794 to 1,648 s each on 16 vCPUs (AMD EPYC, Intel Xeon).", "r²SCAN relaxation of the stack in our DFT code, 10 runs (257 atoms): 194 to 905 s each on 16 vCPUs (AMD EPYC, Intel Xeon)."]}